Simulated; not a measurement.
{"series": "Responses to fields and strains: GaN with 8 Mg on cation sites and 8 X on cation sites, in a cell of 48 formula units, stress-free", "what_changes": "the element X", "about": "These values are gathered from the members' own records, and the series may have further members that aren't given here. A pair of members is compared in the methods that have both. The methods disagree on it if two put it in opposite orders, each by more than any stated margin, and it's otherwise too close to tell if one is within that margin. Signs are counted likewise. A percentage is null where the mean size is within the margin. Agreement between methods doesn't show that they're right.", "quantities": [{"quantity": "the wurtzite phase's static permittivity along c", "methods_and_checks": ["DFT, for one domain at 0 K, from structures that the learned potential PET-MAD proposed. Each functional has its own relaxations. Against measurements, the static permittivity of stress-free cells in r²SCAN+rVV10 had errors of +0 to +1% (2 values) in GaN."], "members": [{"member": "Ti", "r²SCAN+rVV10": 12.48, "r²SCAN": 12.58, "PBEsol": 13.41, "LDA": 12.98, "HSE06": 12.21}, {"member": "Zr", "r²SCAN+rVV10": 13.51, "r²SCAN": 13.47, "PBEsol": 14.3, "LDA": 14.11, "HSE06": 13.2}, {"member": "Hf", "r²SCAN+rVV10": 12.33, "r²SCAN": 12.34, "PBEsol": 13.09, "LDA": 12.75, "HSE06": 12.19}, {"member": "Si", "r²SCAN+rVV10": 10.46, "r²SCAN": 10.56, "PBEsol": 11.14, "LDA": 10.7, "HSE06": 10.28}, {"member": "Ge", "r²SCAN+rVV10": 10.58, "r²SCAN": 10.67, "PBEsol": 11.34, "LDA": 10.86, "HSE06": 10.31}, {"member": "Sn", "r²SCAN+rVV10": 11.38, "r²SCAN": 11.46, "PBEsol": 12.37, "LDA": 11.81, "HSE06": 10.93}], "agreement": {"margin": 0.05, "all methods": {"on_each_member's_sign": {"agree": 6, "disagree": 0}, "on_each_pair's_order": {"agree": 13, "disagree": 0, "too_close_to_tell": 2}}, "r²SCAN against r²SCAN+rVV10": {"on_each_member's_sign": {"agree": 6, "disagree": 0}, "on_each_pair's_order": {"agree": 15, "disagree": 0}, "mean_difference": 0.0567, "mean_absolute_difference_as_percent_of_the_mean_size": 0.6, "mean_absolute_difference_in_changes_between_members_as_percent_of_their_mean_size": 4.5}, "PBEsol against r²SCAN+rVV10": {"on_each_member's_sign": {"agree": 6, "disagree": 0}, "on_each_pair's_order": {"agree": 15, "disagree": 0}, "mean_difference": 0.818, "mean_absolute_difference_as_percent_of_the_mean_size": 6.9, "mean_absolute_difference_in_changes_between_members_as_percent_of_their_mean_size": 9.5}, "LDA against r²SCAN+rVV10": {"on_each_member's_sign": {"agree": 6, "disagree": 0}, "on_each_pair's_order": {"agree": 15, "disagree": 0}, "mean_difference": 0.412, "mean_absolute_difference_as_percent_of_the_mean_size": 3.5, "mean_absolute_difference_in_changes_between_members_as_percent_of_their_mean_size": 11.3}, "HSE06 against r²SCAN+rVV10": {"on_each_member's_sign": {"agree": 6, "disagree": 0}, "on_each_pair's_order": {"agree": 13, "disagree": 0, "too_close_to_tell": 2}, "mean_difference": -0.27, "mean_absolute_difference_as_percent_of_the_mean_size": 2.3, "mean_absolute_difference_in_changes_between_members_as_percent_of_their_mean_size": 8.9}}}, {"quantity": "the wurtzite phase's e33, in C/m²", "methods_and_checks": ["DFT, for one domain at 0 K, from structures that the learned potential PET-MAD proposed. Each functional has its own relaxations. This quantity wasn't checked against measurements in GaN."], "members": [{"member": "Ti", "r²SCAN+rVV10": 1.15, "r²SCAN": 1.07, "PBEsol": 1.14, "LDA": 1.23, "HSE06": 1.08}, {"member": "Zr", "r²SCAN+rVV10": 1.83, "r²SCAN": 1.71, "PBEsol": 1.79, "LDA": 1.97, "HSE06": 1.76}, {"member": "Hf", "r²SCAN+rVV10": 1.66, "r²SCAN": 1.55, "PBEsol": 1.6, "LDA": 1.72, "HSE06": 1.63}, {"member": "Si", "r²SCAN+rVV10": 0.92, "r²SCAN": 0.85, "PBEsol": 0.9, "LDA": 0.97, "HSE06": 0.88}, {"member": "Ge", "r²SCAN+rVV10": 0.88, "r²SCAN": 0.81, "PBEsol": 0.85, "LDA": 0.92, "HSE06": 0.85}, {"member": "Sn", "r²SCAN+rVV10": 1.09, "r²SCAN": 1.02, "PBEsol": 1.05, "LDA": 1.13, "HSE06": 1.04}], "agreement": {"margin": 0.015, "all methods": {"on_each_member's_sign": {"agree": 6, "disagree": 0}, "on_each_pair's_order": {"agree": 15, "disagree": 0}}, "r²SCAN against r²SCAN+rVV10": {"on_each_member's_sign": {"agree": 6, "disagree": 0}, "on_each_pair's_order": {"agree": 15, "disagree": 0}, "mean_difference": -0.0867, "mean_absolute_difference_as_percent_of_the_mean_size": 6.9, "mean_absolute_difference_in_changes_between_members_as_percent_of_their_mean_size": 5.4}, "PBEsol against r²SCAN+rVV10": {"on_each_member's_sign": {"agree": 6, "disagree": 0}, "on_each_pair's_order": {"agree": 15, "disagree": 0}, "mean_difference": -0.0333, "mean_absolute_difference_as_percent_of_the_mean_size": 2.7, "mean_absolute_difference_in_changes_between_members_as_percent_of_their_mean_size": 4.6}, "LDA against r²SCAN+rVV10": {"on_each_member's_sign": {"agree": 6, "disagree": 0}, "on_each_pair's_order": {"agree": 15, "disagree": 0}, "mean_difference": 0.0683, "mean_absolute_difference_as_percent_of_the_mean_size": 5.4, "mean_absolute_difference_in_changes_between_members_as_percent_of_their_mean_size": 9.0}, "HSE06 against r²SCAN+rVV10": {"on_each_member's_sign": {"agree": 6, "disagree": 0}, "on_each_pair's_order": {"agree": 15, "disagree": 0}, "mean_difference": -0.0483, "mean_absolute_difference_as_percent_of_the_mean_size": 3.9, "mean_absolute_difference_in_changes_between_members_as_percent_of_their_mean_size": 4.7}}}, {"quantity": "the wurtzite phase's d33 with its plane clamped, in pm/V", "methods_and_checks": ["DFT, for one domain at 0 K, from structures that the learned potential PET-MAD proposed. Each functional has its own relaxations. This quantity wasn't checked against measurements in GaN."], "members": [{"member": "Ti", "r²SCAN+rVV10": 3.96, "r²SCAN": 3.71, "PBEsol": 4.17, "LDA": 4.24, "HSE06": 3.69}, {"member": "Zr", "r²SCAN+rVV10": 7.48, "r²SCAN": 6.95, "PBEsol": 7.81, "LDA": 8.19, "HSE06": 7.21}, {"member": "Hf", "r²SCAN+rVV10": 6.58, "r²SCAN": 6.1, "PBEsol": 6.71, "LDA": 6.86, "HSE06": 6.52}, {"member": "Si", "r²SCAN+rVV10": 2.55, "r²SCAN": 2.38, "PBEsol": 2.67, "LDA": 2.69, "HSE06": 2.47}, {"member": "Ge", "r²SCAN+rVV10": 2.52, "r²SCAN": 2.35, "PBEsol": 2.59, "LDA": 2.62, "HSE06": 2.44}, {"member": "Sn", "r²SCAN+rVV10": 3.46, "r²SCAN": 3.26, "PBEsol": 3.53, "LDA": 3.55, "HSE06": 3.29}], "agreement": {"margin": 0.05, "all methods": {"on_each_member's_sign": {"agree": 6, "disagree": 0}, "on_each_pair's_order": {"agree": 14, "disagree": 0, "too_close_to_tell": 1}}, "r²SCAN against r²SCAN+rVV10": {"on_each_member's_sign": {"agree": 6, "disagree": 0}, "on_each_pair's_order": {"agree": 14, "disagree": 0, "too_close_to_tell": 1}, "mean_difference": -0.3, "mean_absolute_difference_as_percent_of_the_mean_size": 6.8, "mean_absolute_difference_in_changes_between_members_as_percent_of_their_mean_size": 7.4}, "PBEsol against r²SCAN+rVV10": {"on_each_member's_sign": {"agree": 6, "disagree": 0}, "on_each_pair's_order": {"agree": 14, "disagree": 0, "too_close_to_tell": 1}, "mean_difference": 0.155, "mean_absolute_difference_as_percent_of_the_mean_size": 3.5, "mean_absolute_difference_in_changes_between_members_as_percent_of_their_mean_size": 4.6}, "LDA against r²SCAN+rVV10": {"on_each_member's_sign": {"agree": 6, "disagree": 0}, "on_each_pair's_order": {"agree": 14, "disagree": 0, "too_close_to_tell": 1}, "mean_difference": 0.267, "mean_absolute_difference_as_percent_of_the_mean_size": 6.0, "mean_absolute_difference_in_changes_between_members_as_percent_of_their_mean_size": 10.1}, "HSE06 against r²SCAN+rVV10": {"on_each_member's_sign": {"agree": 6, "disagree": 0}, "on_each_pair's_order": {"agree": 14, "disagree": 0, "too_close_to_tell": 1}, "mean_difference": -0.155, "mean_absolute_difference_as_percent_of_the_mean_size": 3.5, "mean_absolute_difference_in_changes_between_members_as_percent_of_their_mean_size": 4.6}}}, {"quantity": "the wurtzite phase's thickness coupling kt², in %", "methods_and_checks": ["DFT, for one domain at 0 K, from structures that the learned potential PET-MAD proposed. Each functional has its own relaxations. This quantity wasn't checked against measurements in GaN."], "members": [{"member": "Ti", "r²SCAN+rVV10": 4.0, "r²SCAN": 3.4, "PBEsol": 3.9, "LDA": 4.3, "HSE06": 3.5}, {"member": "Zr", "r²SCAN+rVV10": 10.3, "r²SCAN": 9.0, "PBEsol": 10.0, "LDA": 11.4, "HSE06": 9.8}, {"member": "Hf", "r²SCAN+rVV10": 9.1, "r²SCAN": 7.9, "PBEsol": 8.5, "LDA": 9.5, "HSE06": 9.0}, {"member": "Si", "r²SCAN+rVV10": 2.5, "r²SCAN": 2.1, "PBEsol": 2.4, "LDA": 2.7, "HSE06": 2.3}, {"member": "Ge", "r²SCAN+rVV10": 2.3, "r²SCAN": 2.0, "PBEsol": 2.1, "LDA": 2.5, "HSE06": 2.2}, {"member": "Sn", "r²SCAN+rVV10": 3.6, "r²SCAN": 3.2, "PBEsol": 3.3, "LDA": 3.7, "HSE06": 3.4}], "agreement": {"margin": 0.15, "all methods": {"on_each_member's_sign": {"agree": 6, "disagree": 0}, "on_each_pair's_order": {"agree": 13, "disagree": 0, "too_close_to_tell": 2}}, "r²SCAN against r²SCAN+rVV10": {"on_each_member's_sign": {"agree": 6, "disagree": 0}, "on_each_pair's_order": {"agree": 14, "disagree": 0, "too_close_to_tell": 1}, "mean_difference": -0.7, "mean_absolute_difference_as_percent_of_the_mean_size": 13.2, "mean_absolute_difference_in_changes_between_members_as_percent_of_their_mean_size": 12.6}, "PBEsol against r²SCAN+rVV10": {"on_each_member's_sign": {"agree": 6, "disagree": 0}, "on_each_pair's_order": {"agree": 15, "disagree": 0}, "mean_difference": -0.267, "mean_absolute_difference_as_percent_of_the_mean_size": 5.0, "mean_absolute_difference_in_changes_between_members_as_percent_of_their_mean_size": 5.3}, "LDA against r²SCAN+rVV10": {"on_each_member's_sign": {"agree": 6, "disagree": 0}, "on_each_pair's_order": {"agree": 15, "disagree": 0}, "mean_difference": 0.383, "mean_absolute_difference_as_percent_of_the_mean_size": 7.2, "mean_absolute_difference_in_changes_between_members_as_percent_of_their_mean_size": 9.5}, "HSE06 against r²SCAN+rVV10": {"on_each_member's_sign": {"agree": 6, "disagree": 0}, "on_each_pair's_order": {"agree": 13, "disagree": 0, "too_close_to_tell": 2}, "mean_difference": -0.267, "mean_absolute_difference_as_percent_of_the_mean_size": 5.0, "mean_absolute_difference_in_changes_between_members_as_percent_of_their_mean_size": 5.3}}}, {"quantity": "the wurtzite phase's C33, in GPa", "methods_and_checks": ["DFT, for one domain at 0 K, from structures that the learned potential PET-MAD proposed. Each functional has its own relaxations. Against measurements, the stiffness of stress-free cells in r²SCAN+rVV10 had errors of −2 to +5% (5 values) in GaN."], "members": [{"member": "Ti", "r²SCAN+rVV10": 291.0, "r²SCAN": 290.0, "PBEsol": 274.0, "LDA": 290.0, "HSE06": 292.0}, {"member": "Zr", "r²SCAN+rVV10": 245.0, "r²SCAN": 246.0, "PBEsol": 230.0, "LDA": 241.0, "HSE06": 245.0}, {"member": "Hf", "r²SCAN+rVV10": 253.0, "r²SCAN": 253.0, "PBEsol": 239.0, "LDA": 251.0, "HSE06": 251.0}, {"member": "Si", "r²SCAN+rVV10": 360.0, "r²SCAN": 356.0, "PBEsol": 339.0, "LDA": 362.0, "HSE06": 358.0}, {"member": "Ge", "r²SCAN+rVV10": 350.0, "r²SCAN": 346.0, "PBEsol": 329.0, "LDA": 352.0, "HSE06": 349.0}, {"member": "Sn", "r²SCAN+rVV10": 315.0, "r²SCAN": 312.0, "PBEsol": 297.0, "LDA": 318.0, "HSE06": 316.0}], "agreement": {"margin": 1.5, "all methods": {"on_each_member's_sign": {"agree": 6, "disagree": 0}, "on_each_pair's_order": {"agree": 15, "disagree": 0}}, "r²SCAN against r²SCAN+rVV10": {"on_each_member's_sign": {"agree": 6, "disagree": 0}, "on_each_pair's_order": {"agree": 15, "disagree": 0}, "mean_difference": -1.83, "mean_absolute_difference_as_percent_of_the_mean_size": 0.7, "mean_absolute_difference_in_changes_between_members_as_percent_of_their_mean_size": 4.4}, "PBEsol against r²SCAN+rVV10": {"on_each_member's_sign": {"agree": 6, "disagree": 0}, "on_each_pair's_order": {"agree": 15, "disagree": 0}, "mean_difference": -17.7, "mean_absolute_difference_as_percent_of_the_mean_size": 5.8, "mean_absolute_difference_in_changes_between_members_as_percent_of_their_mean_size": 6.1}, "LDA against r²SCAN+rVV10": {"on_each_member's_sign": {"agree": 6, "disagree": 0}, "on_each_pair's_order": {"agree": 15, "disagree": 0}, "mean_difference": 0.0, "mean_absolute_difference_as_percent_of_the_mean_size": 0.8, "mean_absolute_difference_in_changes_between_members_as_percent_of_their_mean_size": 5.6}, "HSE06 against r²SCAN+rVV10": {"on_each_member's_sign": {"agree": 6, "disagree": 0}, "on_each_pair's_order": {"agree": 15, "disagree": 0}, "mean_difference": -0.5, "mean_absolute_difference_as_percent_of_the_mean_size": 0.4, "mean_absolute_difference_in_changes_between_members_as_percent_of_their_mean_size": 2.8}}}]}